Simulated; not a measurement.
{"formula": "RbAgReBr6", "space_group": "P-31c", "property": "relaxed structure and formation energy", "method": {"name": "r²SCAN+rVV10", "program": "our DFT code"}, "notes": ["A learned potential took the relaxation's first steps, and DFT finished it. No distortion of lower symmetry was looked for, except any that an order of spins or orbitals brings, so the crystal may be unstable against one.", "The values with spin–orbit coupling rest on a further run, with no atom moved and the spins started along c. All the others leave it out. In our tests on six compounds, our DFT code and VASP differed by 0.01 eV per atom on average in the coupling's effect on the formation energy.", "The hull is built from a list of measured and predicted phases of these elements, in the same method. Most of those were relaxed by a learned potential and then loosely by DFT, which in a few left the potential's cell as it was.", "In our tests the cohesive energies of 22 transition metals missed by 0.4 eV per atom on average, and a compound carries its elements' errors in proportion.", "The formation energy is relative to bcc Rb, fcc Ag, hcp Re and solid Br₂.", "Our list of phases has no other structure of this formula, so none was compared.", "Its gap is called direct or indirect in the zone of the magnetic cell, which is twice as large as the crystal's primitive cell and folds its bands.", "Without a U, the gap in r²SCAN+rVV10 of a compound with moments on an open d shell can be several times too narrow.", "With spin–orbit coupling a gap in r²SCAN+rVV10 is usually too narrow, so it needn't be nearer the real one than the gap without.", "The magnetic orders were compared without spin–orbit coupling, which is strong on Re, and can change which is lowest.", "r²SCAN+rVV10 can choose the wrong magnetic order, or give one to a crystal that really has none."], "caution": "Some of these results are doubtful; see the notes after them.", "structure": {"cell": {"a": 7.08, "c": 14.186}, "sites": [["Rb", "2b", 0, 0, 0], ["Ag", "2c", "1/3", "2/3", 0.25], ["Re", "2d", "2/3", "1/3", 0.25], ["Br", "12i", 0.0354, 0.3873, 0.6465]], "relaxed_in": "r²SCAN+rVV10", "before_relaxation": {"source": "a calculated one from the Alexandria database", "space_group": "P-31c", "cell": {"a": 7.238, "c": 14.71}, "sites": [["Rb", "2b", 0, 0, 0], ["Ag", "2c", "1/3", "2/3", 0.25], ["Re", "2d", "2/3", "1/3", 0.25], ["Br", "12i", 0.0386, 0.3912, 0.6501]]}}, "values": {"formation_energy_eV_per_atom": -0.751, "energy_above_hull_meV_per_atom": 76, "cohesive_energy_eV_per_atom": 3.07, "band_gap_eV": 1.58, "gap_is_direct": false, "least_direct_gap_eV": 1.63, "density_g_per_cm3": 4.63, "volume_Å3_per_atom": 34.21, "magnetic_order": "antiferromagnetic", "kind_of_order_is_decided_in_this_method": true, "net_moment_μB_per_formula_unit": 0.0, "formation_energy_with_spin_orbit_eV_per_atom": -0.74, "band_gap_with_spin_orbit_eV": 1.42, "dimensions_of_bonding": 3, "is_polar": false, "nearest_neighbours_Å": {"Re–Br": 2.52, "Ag–Br": 2.85, "Rb–Br": 3.35}, "neighbours": {"Rb": "6 Br at 3.35 Å [RbBr₆ octahedron, angles 86 to 94°]", "Ag": "6 Br at 2.85 Å [AgBr₆ octahedron, angles 75 to 96°]", "Re": "6 Br at 2.52 Å [ReBr₆ octahedron, angles 87 to 94°]", "Br": "1 Re at 2.52 Å, 1 Ag at 2.85 Å (Re–Br–Ag 99°) and 1 Rb at 3.35 Å"}, "lowest_mixture_of_other_formulas": [{"formula": "Ag2ReBr6", "space_group": "R-3", "share_of_atoms": 0.5, "formation_energy_eV_per_atom": -0.43, "structure_is_by_analogy": true}, {"formula": "Rb2ReBr6", "space_group": "Fm-3m", "share_of_atoms": 0.5, "formation_energy_eV_per_atom": -1.222, "structure_is_by_analogy": true}], "energy_above_that_mixture_meV_per_atom": 76}, "notes_on_the_results": {"notes": ["Through its 6 Br, Ag shares edges with 3 Re. Through its 6 Br, Re shares edges with 3 Ag. That count leaves out Rb.", "Its band edges weren't searched for again with spin–orbit coupling, so its gap with that may be too wide."], "on_the_method": {"known_error": "On compounds with a large volume per atom in our tests, it missed measured formation enthalpies by 0.06 eV per atom and volumes by 1.7% on average. Its competing phases and elements may have used any of our builds. Put on one zero, their energies agreed within 0.13 meV per atom in nine of ten, but about one magnetic run in fifty ended in another state."}}, "run_times": {"relaxation_and_ground_state": ["The learned potential PET-MAD, first guess at the structure, which DFT may not use (18 atoms): 16 s on 4 vCPUs (AMD EPYC).", "Our DFT code, r²SCAN+rVV10 single point, 9 runs (spin-polarised): from 6 s (18 atoms, 75 k-points) to 52 s (36 atoms, 54 k-points) on 16 vCPUs, summing to 3.2 min.", "Our DFT code, r²SCAN+rVV10 single point, 4 runs (18 atoms, light settings): from 8 s (12 k-points) to 22 s (12 k-points, spin-polarised) on 4 vCPUs (Intel Xeon), summing to 63 s.", "Our DFT code, r²SCAN+rVV10 relaxation (18 atoms, 32 k-points, spin-polarised, 6 steps): 11 s on 16 vCPUs (AMD EPYC).", "Our DFT code, r²SCAN+rVV10 single point with band energies, 3 runs (36 atoms, spin-polarised): from 34 s (6 k-points, bands at 10 k-points) to 2.0 min (54 k-points, bands at 32 k-points) on 16 vCPUs (Intel Xeon), summing to 4.6 min.", "Our DFT code, r²SCAN+rVV10+SOC single point with band energies (36 atoms, 6 k-points, bands at 10 k-points): 37 s on 16 vCPUs (AMD EPYC).", "Together these used 2.4 vCPU-hours."]}}